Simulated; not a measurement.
{"formula": "Cu6AuZn2", "space_group": "C2/m", "property": "plasma frequency and Fermi velocity", "method": {"name": "r²SCAN", "program": "The DFT code and BoltzTraP2 26.3.1", "known_error": "In our tests on 28 metals, its plasma frequencies missed the measured ones by 13% in the median and were mostly too high, most of all in the magnets Fe and FeSn, at 1.7 and 2.6 times the measured."}, "notes": ["BoltzTraP2 interpolated the bands from 11012 irreducible k-points. The sums over the Fermi surface are at 300 K, without spin–orbit coupling. The plasma frequency is Drude's, unscreened. All electrons are taken to have one mean free path λ, which isn't calculated. Correlations that make electrons heavier are left out."], "values": {"plasma_frequency_eV": 8.34, "rms_fermi_velocity_1e5_m_per_s": 11.1, "resistivity_times_mean_free_path_1e-16_ohm_m2": 8.01, "lowest_plasma_frequency_eV": 8.08, "highest_plasma_frequency_eV": 8.8, "resistivity_times_mean_free_path_along_best_axis_1e-16_ohm_m2": 7.27, "resistivity_times_mean_free_path_along_worst_axis_1e-16_ohm_m2": 8.46}, "structure": {"cell": {"a": 8.277, "b": 3.664, "c": 7.899, "beta": 108.61}, "sites": [["Cu", "4i", 0.0024, 0, 0.3424], ["Cu", "4i", 0.3361, 0, 0.1238], ["Cu", "4i", 0.3369, 0, 0.4486], ["Au", "2a", 0, 0, 0], ["Zn", "4i", 0.324, 0, 0.7642]], "relaxed_in": "r²SCAN", "starting_structure": "a calculated one from the Alexandria database"}, "ground_state": {"method": "r²SCAN", "program": "dft", "energy_above_hull_meV_per_atom": 11, "magnetic_order": "none"}, "notes_on_the_results": {"notes": ["The plasma frequency is 8.80 eV at 10° from a, 8.14 along b and 8.08 at 10° from the normal to the ab plane, with a root mean square of 8.34. On their own k-mesh, these sums have 0.28 states per eV and atom at the Fermi level.", "The resistivity times λ is 7.27 × 10⁻¹⁶ Ω m² at 9° from a, 8.42 at 9° from the normal to the ab plane and 8.46 along b, with a harmonic mean of 8.01."]}, "run_times": {"this_property": ["r²SCAN single point with band energies, 23 runs (9 atoms, 480 k-points): from 16 s (bands at 320 k-points) to 25 s (bands at 1,001 k-points) on 16 vCPUs (AMD EPYC), summing to 7.7 min.", "BoltzTraP2, band interpolation and Boltzmann transport, 3 runs (9 atoms): from 9 s (5 bands, 184 irreducible k-points) to 19 s (6 bands, 1,412 irreducible k-points) on 4 vCPUs (AMD EPYC), summing to 38 s.", "BoltzTraP2, band interpolation and Boltzmann transport, 2 runs (9 atoms, 6 bands): 41 s (4,016 irreducible k-points) and 5.9 min (11,012 irreducible k-points) on 32 vCPUs.", "Together these used 5.6 vCPU-hours."]}}